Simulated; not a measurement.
{"formula": "MgHgI2", "space_group": "R-3m", "property": "orbital make-up of the electronic states", "method": {"name": "r²SCAN+rVV10, with Löwdin's projections of the states", "program": "our DFT code", "known_error": "In our tests on 61 crystals, our DFT code and VASP agreed within 0.05 eV on a centre and 1 point on a share nine times in ten, but another choice of orbitals often changes a share by 10 to 60% of itself, and typically moves a centre by 0.1 eV, or by 0.3 for an early metal's d and 0.7 for a metal's p."}, "notes": ["Our DFT code projects the states on free atoms' orbitals, made orthogonal by Löwdin's method, and our own script averages over energy, so counts and shares are approximate.", "A shell's centre is the mean energy of the middle 80% of its filled states, over all its element's atoms, and its marks are the means around their 10% and 90% points. Its count includes its share of the bonds, so a formally empty shell has one too.", "Energies are from the valence-band top, and states are counted down to −17 eV. A shell may have gaps between its marks, so its centre is a mean and needn't be a level. Weight in a distant band can pull a mark far out, and the centre too.", "The shares of the highest filled and the lowest empty state are means over any states that are degenerate with them. Those within 0.3 eV can differ, since a flatter band nearby can outweigh that state.", "These states are calculated without spin–orbit coupling, which would split Hg 5d and I 5p.", "The remaining notes are on the crystal's structure and ground state.", "The gap of a halide in r²SCAN+rVV10 is typically 25 to 35% too narrow, by our tests."], "caution": "Some of these results are doubtful; see the notes after them.", "structure": {"cell": {"a": 4.091, "c": 33.206}, "sites": [["Mg", "3a", 0, 0, 0], ["Hg", "3b", 0, 0, 0.5], ["I", "6c", 0, 0, 0.3843]], "relaxed_in": "r²SCAN+rVV10", "starting_structure": "a calculated one from the Alexandria database"}, "values": {"filled_shells": {"Hg 5d": {"electrons_per_atom": 10.0, "centre_eV": -4.34, "lower_mark_eV": -4.5, "upper_mark_eV": -4.2}, "I 5p": {"electrons_per_atom": 5.6, "centre_eV": -2.31, "lower_mark_eV": -3.9, "upper_mark_eV": -1.1}}, "shares_within_0.3_eV_of_the_valence_band_top_percent": {"I 5p": 12, "the rest": 88}, "shares_within_0.3_eV_of_the_conduction_band_bottom_percent": {"I 5p": 6, "the rest": 94}, "shares_of_the_highest_filled_state_percent": {"I 5p": 9, "the rest": 91}, "shares_of_the_lowest_empty_state_percent": {"I 5p": 7, "the rest": 93}}, "ground_state": {"method": "r²SCAN+rVV10", "program": "our DFT code", "energy_above_hull_meV_per_atom": 129, "magnetic_order": "none"}, "notes_on_the_results": {"notes": ["The rest of the states lies in shells that aren't named, such as most elements' outer s, or in no orbital, as between the atoms. At the valence-band top and conduction-band bottom it is so large that the named shells are a poor description. Most metals' empty p shells aren't projected on, so their neighbours' counts and shares take in part of that weight.", "The remaining notes are on the crystal's structure and ground state.", "The crystal's strongest bonds, judged by their lengths, formed layers before its relaxation, and now form a three-dimensional network."]}, "run_times": {"this_property": ["Our DFT code, r²SCAN+rVV10 single point with density of states (4 atoms, 7×7×7 k-mesh, 16×16×16 k-mesh for the density of states): 25 s on 16 vCPUs (Intel Xeon)."]}}